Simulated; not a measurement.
{"formula": "TmPtAs", "space_group": "P6_3/mmc", "property": "relaxed structure and formation energy", "method": {"name": "r²SCAN", "program": "our DFT code", "known_error": "On compounds of trivalent lanthanides with 4f in the core in our tests, it missed measured volumes by 1.5% and five formation enthalpies by 0.1 eV per atom on average. Its competing phases and elements may have used any of our builds. Put on one zero, their energies agreed within 0.13 meV per atom in nine of ten, but about one magnetic run in fifty ended in another state."}, "notes": ["A learned potential took the relaxation's first steps, and DFT finished it. No distortion of lower symmetry was looked for, except any that an order of spins or orbitals brings, so the crystal may be unstable against one.", "The values with spin–orbit coupling rest on a further run, with no atom moved. All the others leave it out. In our tests on six compounds, our DFT code and VASP differed by 0.01 eV per atom on average in the coupling's effect on the formation energy. The coupling's change in the states at the Fermi level is from a coarse mesh of k-points, which in our tests left it up to 0.06 per eV per atom off.", "The hull is built from a list of measured and predicted phases of these elements, in the same method. Most of those were relaxed by a learned potential and then loosely by DFT, which in a few left the potential's cell as it was.", "The states at the Fermi level are averaged over about 0.1 eV.", "A label such as Tm1 counts that element's sites, in the structure's order.", "Tm is calculated as trivalent, with its 4f electrons held in the core, so their moment and levels are left out. Its PAW file is pslibrary's, regenerated with an added f projector that was set by agreement with VASP.", "Holding 4f in the core leaves false steps in formation energy from one lanthanide to the next. The energy above the hull mostly cancels these steps. A frozen 4f shell overstates the lanthanides' contraction.", "Its values with spin–orbit coupling are our DFT code's without it, plus the changes that VASP finds in r²SCAN, since our DFT code can't add it with our PAW files that hold 4f electrons in the core."], "structure": {"cell": {"a": 4.242, "c": 14.961}, "sites": [["Tm", "2a", 0, 0, 0], ["Tm", "2b", 0, 0, 0.25], ["Pt", "4f", "1/3", "2/3", 0.1376], ["As", "4f", "1/3", "2/3", 0.6148]], "relaxed_in": "r²SCAN", "before_relaxation": {"source": "a calculated one from the Materials Project", "space_group": "P6_3/mmc", "cell": {"a": 4.26, "c": 15.336}, "sites": [["Tm", "2a", 0, 0, 0], ["Tm", "2b", 0, 0, 0.25], ["Pt", "4f", "1/3", "2/3", 0.1357], ["As", "4f", "1/3", "2/3", 0.6151]]}}, "values": {"formation_energy_eV_per_atom": -1.355, "energy_above_hull_meV_per_atom": 29, "band_gap_eV": 0.0, "states_at_fermi_level_per_eV_per_atom": 0.2, "unenhanced_sommerfeld_coefficient_mJ_per_K2_per_mol_of_atoms": 0.48, "density_g_per_cm3": 12.5, "volume_Å3_per_atom": 19.43, "magnetic_order_without_4f_moments": "none", "formation_energy_with_spin_orbit_eV_per_atom": -1.332, "band_gap_with_spin_orbit_eV": 0.0, "states_at_fermi_level_with_spin_orbit_per_eV_per_atom": 0.21, "dimensions_of_bonding": 3, "is_polar": false, "nearest_neighbours_Å": {"Pt–As": 2.47, "Tm–Pt": 2.97, "Tm–As": 2.99}, "neighbours": {"Tm1": "6 As at 2.99 Å and 6 Pt at 3.20 Å [TmAs₆ octahedron]", "Tm2": "6 Pt at 2.97 Å and 6 As at 3.18 Å [TmAs₆ trigonal prism]", "Pt": "3 As at 2.47 Å and 6 Tm (3 at 2.97 and 3 at 3.20 Å)", "As": "3 Pt at 2.47 Å and 6 Tm (3 at 2.99 and 3 at 3.18 Å)"}, "shortest_distances_of_other_pairs_Å": {"Pt–Pt": 3.36, "Tm–Tm": 3.74}, "lowest_mixture_of_other_formulas": [{"formula": "TmAs", "space_group": "Fm-3m", "share_of_atoms": 0.476, "formation_energy_eV_per_atom": -1.789, "structure_is_from": "the Materials Project"}, {"formula": "TmPt3", "space_group": "Pm-3m", "share_of_atoms": 0.381, "formation_energy_eV_per_atom": -1.175, "structure_is_from": "the Materials Project"}, {"formula": "PtAs2", "space_group": "Pa-3", "share_of_atoms": 0.143, "formation_energy_eV_per_atom": -0.592, "structure_is_from": "the Materials Project"}], "energy_above_that_mixture_meV_per_atom": 29}, "notes_on_the_results": {"notes": ["Through its 6 As, each Tm shares faces with 2 Tm, edges with 6 Tm and 6 Pt, and corners with 12 Tm (Tm–As–Tm 133°) and 6 Pt. Through its 3 As, Pt shares edges with 6 Tm, and corners with 6 Tm and 6 Pt (Pt–As–Pt 118°).", "The formation energy is relative to hcp Tm (taken without spin, though weak 5d moments would lower that metal by about 25 meV per atom in r²SCAN with 4f frozen), fcc Pt and black As (not its usual form).", "Learned potentials relaxed some other structures of this formula and put them higher, and DFT didn't calculate them, so one may still be lower. The nearest are in space groups Pnma and P-6m2, and are estimated to lie about 10 and 10 meV per atom higher.", "The relaxed crystal is itself among the listed phases, one from the Materials Project, and the Materials Project or the COD lists a sample in its space group.", "No lower state came from starting with parallel spins.", "Its electrons could fill whole bands, but these overlap the next by at least 1.46 eV."]}, "run_times": {"relaxation_and_ground_state": ["Our DFT code, r²SCAN single point, 5 runs (12 atoms): from 12 s (54 k-points, spin-polarised) to 26 s (576 k-points) on 4 vCPUs (AMD EPYC), summing to 91 s.", "Our DFT code, r²SCAN relaxation (12 atoms, 243 k-points, 5 steps): 11 s on 16 vCPUs (AMD EPYC).", "Our DFT code, r²SCAN single point with band energies (12 atoms, 243 k-points, bands at 108 k-points): 18 s on 16 vCPUs (AMD EPYC)."]}}